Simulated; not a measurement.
{"material": "Si/Ge on Ge(001)", "family": "junctions of silicon, germanium and tin", "design": {"substrate": "Ge", "face": "001", "first": "Si", "second": "Ge"}, "junction": "Si/Ge on Ge(001)", "substrate": "Ge", "face": "001", "method": "VASP. Each layer is strained to the substrate's lattice and relaxed in r²SCAN+rVV10. Its band edges are HSE06's, plus the shift that spin–orbit coupling gives the valence edge in r²SCAN. A superlattice of the two, relaxed in r²SCAN, lines them up. An alloy's conduction edge is the centre of its lowest unfolded valley.", "check_against_measurements": {"summary": "Against 19 measured junctions on (001), the barrier for holes missed by 0.10 eV on average, which passed narrowly. Most were measured by only one laboratory each, 17 have pure silicon as one side, and only three differ in tin, by up to 10%. The four barriers for electrons all join silicon to alloys with at most 35% germanium, so those in germanium-rich or tin alloys are unchecked, as are junctions of germanium with its tin alloys, the (110) face and the gaps.", "properties": {"barrier for holes": {"bar": "met", "least_change_taken_as_resolved": "0.2 eV"}, "barrier for electrons": {"bar": "missed, with only four measured junctions against the six needed, though those were 0.05 eV off on average", "least_change_taken_as_resolved": "0.2 eV"}}}, "limits": "The atoms are at rest and the interfaces abrupt. Each layer is taken as coherent and uniform, whether or not it could be grown so. This method's gaps are mostly too small, by up to about 0.3 eV in cubic III–V compounds, 0.5 in cubic II–VI ones and 0.9 in ZnO, so it can close a narrow gap that is really open.", "definition": "A barrier is the step in energy that a carrier meets in passing from the first layer into the second, as the mean of the superlattice's two interfaces. For electrons it is the second layer's conduction edge less the first's, and for holes the first layer's valence edge less the second's.", "barriers_eV": {"HSE06": {"electrons": 0.769, "holes": -0.427}, "HSE06 with spin–orbit coupling": {"electrons": 0.769, "holes": -0.522}}, "alignment_as_calculated": "of type III (a broken gap), with electrons in the first layer and holes in the second, whose edges overlap by 0.05 eV (within the method's error of touching)", "first_layer": {"material": "Si", "cell": "four atoms", "unstrained_a_by_Vegards_law_A": 5.432, "mean_strain_in_plane_percent": 4.01, "strain_along_growth_axis_percent": -3.08, "mean_tensile_stress_in_plane_GPa": 6.6, "mean_bond_lengths_A": {"Si–Si": 2.392}, "band_gap_eV": {"HSE06": 0.469, "HSE06 with spin–orbit coupling": 0.469}, "HSE06_valleys_above_conduction_edge_eV": {"Δ": [0.65, 0.65, -0.0], "X": [0.78, 0.78, 0.22], "L": [1.11, 1.11, 1.11, 1.11], "Γ": [2.34]}, "r2SCAN_splitting_of_top_two_valence_bands_eV": 0.465, "structure_before_relaxing": {"cell_A": [[3.995, 0.0, 0.0], [0.0, 3.995, 0.0], [0.0, 0.0, 5.235]], "symbols": ["Si", "Si", "Si", "Si"], "positions_A": [[0.0, 0.0, 0.654], [1.998, 0.0, 1.963], [1.998, 1.998, 3.272], [0.0, 1.998, 4.58]]}, "structure_after_relaxing": {"cell_A": [[3.995, 0.0, 0.0], [0.0, 3.995, 0.0], [0.0, 0.0, 5.265]], "symbols": ["Si", "Si", "Si", "Si"], "positions_A": [[-0.0, 0.0, 0.658], [1.998, -0.0, 1.974], [1.998, 1.998, 3.29], [0.0, 1.998, 4.607]]}}, "second_layer": {"material": "Ge", "cell": "four atoms", "unstrained_a_by_Vegards_law_A": 5.65, "mean_strain_in_plane_percent": 0.0, "strain_along_growth_axis_percent": 0.0, "mean_tensile_stress_in_plane_GPa": -0.0, "mean_bond_lengths_A": {"Ge–Ge": 2.447}, "band_gap_eV": {"HSE06": 0.812, "HSE06 with spin–orbit coupling": 0.716}, "HSE06_valleys_above_conduction_edge_eV": {"L": [-0.0, -0.0, 0.0, 0.0], "Γ": [0.09], "Δ": [0.24, 0.24, 0.24], "X": [0.44, 0.44, 0.44]}, "r2SCAN_splitting_of_top_two_valence_bands_eV": 0.0, "structure_before_relaxing": {"cell_A": [[3.995, 0.0, 0.0], [0.0, 3.995, 0.0], [0.0, 0.0, 5.65]], "symbols": ["Ge", "Ge", "Ge", "Ge"], "positions_A": [[0.0, 0.0, 0.706], [1.998, 0.0, 2.119], [1.998, 1.998, 3.531], [0.0, 1.998, 4.944]]}, "structure_after_relaxing": {"cell_A": [[3.995, 0.0, 0.0], [0.0, 3.995, 0.0], [0.0, 0.0, 5.65]], "symbols": ["Ge", "Ge", "Ge", "Ge"], "positions_A": [[0.0, 0.0, 0.706], [1.998, 0.0, 2.119], [1.998, 1.998, 3.531], [0.0, 1.998, 4.944]]}}, "superlattice_before_relaxing": {"cell_A": [[3.995, 0.0, 0.0], [0.0, 3.995, 0.0], [0.0, 0.0, 32.744]], "symbols": ["Si", "Si", "Si", "Si", "Si", "Si", "Si", "Si", "Si", "Si", "Si", "Si", "Ge", "Ge", "Ge", "Ge", "Ge", "Ge", "Ge", "Ge", "Ge", "Ge", "Ge", "Ge"], "positions_A": [[3.995, 3.995, 0.658], [1.998, 3.995, 1.974], [1.998, 1.998, 3.29], [3.995, 1.998, 4.607], [3.995, 3.995, 5.923], [1.998, 3.995, 7.239], [1.998, 1.998, 8.555], [3.995, 1.998, 9.871], [3.995, 3.995, 11.187], [1.998, 3.995, 12.504], [1.998, 1.998, 13.82], [3.995, 1.998, 15.136], [3.995, 3.995, 16.5], [1.998, 3.995, 17.913], [1.998, 1.998, 19.325], [3.995, 1.998, 20.738], [3.995, 3.995, 22.15], [1.998, 3.995, 23.563], [1.998, 1.998, 24.975], [3.995, 1.998, 26.388], [3.995, 3.995, 27.8], [1.998, 3.995, 29.213], [1.998, 1.998, 30.625], [3.995, 1.998, 32.038]]}, "superlattice_after_relaxing": {"cell_A": [[3.995, 0.0, 0.0], [0.0, 3.995, 0.0], [0.0, 0.0, 32.744]], "symbols": ["Si", "Si", "Si", "Si", "Si", "Si", "Si", "Si", "Si", "Si", "Si", "Si", "Ge", "Ge", "Ge", "Ge", "Ge", "Ge", "Ge", "Ge", "Ge", "Ge", "Ge", "Ge"], "positions_A": [[3.995, 3.995, 0.672], [1.998, 3.995, 1.98], [1.998, 1.998, 3.295], [3.995, 1.998, 4.61], [3.995, 3.995, 5.925], [1.998, 3.995, 7.24], [1.998, 1.998, 8.555], [3.995, 1.998, 9.87], [3.995, 3.995, 11.185], [1.998, 3.995, 12.5], [1.998, 1.998, 13.814], [3.995, 1.998, 15.122], [3.995, 3.995, 16.482], [1.998, 3.995, 17.903], [1.998, 1.998, 19.316], [3.995, 1.998, 20.731], [3.995, 3.995, 22.146], [1.998, 3.995, 23.562], [1.998, 1.998, 24.977], [3.995, 1.998, 26.392], [3.995, 3.995, 27.807], [1.998, 3.995, 29.221], [1.998, 1.998, 30.635], [3.995, 1.998, 32.056]]}, "run_times": ["r²SCAN+rVV10 relaxation of a strained layer in VASP, 2 runs (4 atoms): 76 to 81 s each on 16 vCPUs (AMD EPYC, Intel Xeon).", "r²SCAN and HSE06 levels of a strained layer in VASP, 2 runs (4 atoms): 28 to 237 s each on 16 vCPUs (Intel Xeon).", "r²SCAN levels of a strained layer, without and with spin–orbit coupling, in VASP, 2 runs (4 atoms): 25 to 44 s each on 16 vCPUs (AMD EPYC).", "r²SCAN relaxation of the superlattice in VASP (24 atoms): 308 s on 16 vCPUs (AMD EPYC)."]}